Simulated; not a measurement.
{"formula": "Na2Mn(SO4)2", "space_group": "C2/c", "property": "dielectric response", "method": {"name": "r²SCAN+U (U = 1.7 eV on Mn) finite displacements for the vibrations and the Born charges, by forces and Berry phases, and HSE06 perturbation theory for the electronic permittivity, at 0 K, in its magnetic order", "program": "dft", "known_error": "In our tests of this method on magnetic insulators in which HSE06 gave a value, most of them with a U, the electronic permittivity was typically 5% from the measured one (12 crystals, whose mean errors reached 10%), and the static one typically 7% (15, many measured at room temperature, whose mean errors reached 21%)."}, "notes": ["Perturbation theory here doesn't take r²SCAN with spin, so the electronic permittivity is HSE06's, on the same structure.", "The indices and the reflectance, at normal incidence, hold well below the gap and above the vibrations, and the polarisability is by Clausius and Mossotti's relation. A single permittivity is a mean over directions, and the single index and the reflectance follow from the mean electronic permittivity. The principal indices are listed lowest first, and the birefringence is their spread.", "Tensors have x along a and y in the plane of a and b, and a Born tensor is that of the atom at its site's listed position, with a row for each direction of the field. An element's sites are numbered in the structure's order.", "The listed frequencies are harmonic, at Γ and transverse, with each degenerate set given once. Stability away from Γ wasn't calculated.", "The remaining notes are on the crystal's structure and ground state.", "In our tests on oxides of divalent Mn or Ni, the gap in r²SCAN with a U was mostly too narrow, by up to 1.8 eV.", "r²SCAN+U can choose the wrong magnetic order, or give one to a crystal that really has none."], "values": {"static_permittivity": 7.53, "electronic_permittivity": 2.44, "ionic_permittivity": 5.1, "refractive_index": 1.56, "principal_refractive_indices": [1.553, 1.559, 1.569], "birefringence": 0.015, "reflectance_below_the_gap": 0.048, "electronic_polarisability_Å3_per_formula_unit": 12.3, "static_permittivity_tensor": [[6.56, 0, -0.8], [0, 7.51, 0], [-0.8, 0, 8.53]], "electronic_permittivity_tensor": [[2.46, 0, 0], [0, 2.43, 0], [0, 0, 2.41]], "born_charges_e": [{"site": "Na", "mean": 1.12, "tensor": [[1.08, -0.04, -0.03], [-0.07, 1.15, -0.15], [-0.03, -0.04, 1.14]]}, {"site": "Mn", "mean": 2.57, "tensor": [[2.72, 0, 0.17], [0, 2.53, 0], [0.23, 0, 2.45]]}, {"site": "S", "mean": 3.53, "tensor": [[3.66, -0.13, -0.06], [-0.35, 3.46, 0.11], [-0.14, -0.22, 3.47]]}, {"site": "O1", "mean": -1.38, "tensor": [[-1.24, -0.38, -0.09], [-0.38, -1.85, -0.28], [-0.08, -0.16, -1.04]]}, {"site": "O2", "mean": -1.5, "tensor": [[-1.0, -0.01, 0.07], [-0.01, -1.34, 0.55], [0.1, 0.7, -2.15]]}, {"site": "O3", "mean": -1.54, "tensor": [[-2.26, 0.46, -0.46], [0.55, -1.18, 0.13], [-0.47, 0.13, -1.17]]}, {"site": "O4", "mean": -1.53, "tensor": [[-1.6, 0.59, 0.48], [0.57, -1.51, -0.4], [0.49, -0.35, -1.48]]}], "infrared_active_frequencies_cm-1": [56, 105, 112, 114, 116, 124, 145, 147, 161, 165, 175, 180, 203, 204, 236, 246, 277, 307, 433, 454, 467, 479, 596, 599, 619, 623, 625, 634, 991, 994, 1066, 1092, 1102, 1138, 1157, 1167], "permittivity_that_each_adds": [0.6, 0.44, 0.07, 0.01, 0.12, 0.19, 0.01, 0.26, 1.15, 0.08, 0.02, 0.29, 0.37, 0.33, 0.11, 0.03, 0.34, 0.07, 0.0, 0.0, 0.0, 0.0, 0.03, 0.04, 0.01, 0.03, 0.0, 0.0, 0.0, 0.0, 0.16, 0.07, 0.15, 0.05, 0.01, 0.01], "other_optical_frequencies_cm-1": [59, 68, 75, 93, 98, 123, 129, 130, 139, 157, 163, 173, 174, 183, 185, 200, 210, 238, 248, 271, 296, 437, 456, 457, 469, 601, 610, 623, 624, 630, 637, 990, 999, 1080, 1089, 1102, 1153, 1159, 1165], "highest_polar_longitudinal_frequency_cm-1": 1221}, "structure": {"cell": {"a": 10.067, "b": 8.132, "c": 8.676, "beta": 116.68}, "sites": [["Na", "8f", 0.137, 0.0532, 0.4404], ["Mn", "4e", 0, 0.5789, 0.25], ["S", "8f", 0.1901, 0.2865, 0.1872], ["O", "8f", 0.1111, 0.1277, 0.141], ["O", "8f", 0.1464, 0.3949, 0.0357], ["O", "8f", 0.1464, 0.2389, 0.7308], ["O", "8f", 0.1543, 0.369, 0.3173]], "relaxed_in": "r²SCAN+U (U = 1.7 eV on Mn)", "starting_structure": "a measured one from the Crystallography Open Database"}, "ground_state": {"method": "r²SCAN+U", "program": "dft", "energy_above_hull_meV_per_atom": 1, "magnetic_order": "antiferromagnetic"}, "notes_on_the_results": {"notes": ["Of the 5.10 that the ions add to the mean permittivity, 1.15 comes from the vibration at 161 cm⁻¹ (kinetic energy 36% O, 36% Mn and 21% Na), 0.60 from that at 56 cm⁻¹ (49% Na and 47% O) and 0.44 from that at 105 cm⁻¹ (53% Na, 27% O and 11% Mn). The polar vibrations' mean frequency, weighted by what each adds and taken over inverse squares, is 121 cm⁻¹.", "The lowest optical vibration's kinetic energy is 49% Na and 47% O, and the highest one's 58% O and 42% S.", "The structure's symmetry forbids piezoelectricity.", "For comparison, the crystal was relaxed again and calculated wholly in PBEsol, with a U of 3.9 eV on Mn. Its volume there is 1.5% larger. Its gap on the k-mesh is then 4.56 eV. That gives a mean electronic permittivity of 2.60 and a static one of 8.16, with the lowest vibration at 57 cm⁻¹. That relaxation, and any run in PBEsol with phonons or Berry phases, count in this record's times, but not in its values."]}, "run_times": {"this_property": ["r²SCAN+U finite-difference Γ-point phonons with their ground state (52 atoms, 16 k-points, spin-polarised): 13 min on 16 vCPUs (AMD EPYC).", "r²SCAN+U single point with Berry-phase polarisation, 40 runs (52 atoms, 3×3×3 k-mesh, spin-polarised): 14 to 54 s each on 16 vCPUs, summing to 29 min.", "HSE06 single point (52 atoms, 6 k-points, spin-polarised): 50 s on 16 vCPUs (AMD EPYC).", "HSE06 DFPT permittivity and Born charges with their ground state (52 atoms, 6 k-points, further k-points of its own for the field's response, spin-polarised): 10 min on 32 vCPUs (Intel Xeon).", "PBEsol+U single point, 2 runs (52 atoms, spin-polarised): 16 s (16 k-points) and 24 s (72 k-points) on 16 vCPUs (AMD EPYC).", "PBEsol+U relaxation (52 atoms, 16 k-points, spin-polarised, 6 steps): 22 s on 16 vCPUs (AMD EPYC).", "PBEsol+U single point with band energies, 3 runs (52 atoms, 72 k-points, spin-polarised): from 45 s (bands at 21 k-points) to 94 s (bands at 76 k-points) on 16 vCPUs (AMD EPYC), summing to 3.1 min.", "PBEsol+U DFPT Γ-point phonons, permittivity and Born charges with their ground state (52 atoms, 16 k-points, further k-points of its own for the field's response, spin-polarised): 7.5 min on 16 vCPUs (AMD EPYC).", "Together these used 20 vCPU-hours."]}}